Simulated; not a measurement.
{"formula": "Cd3SiO5", "space_group": "P4/nmm", "property": "large polarons", "method": {"name": "r²SCAN, by Fröhlich's model and Feynman's solution of it, from the band masses, the Born charges and the vibrations at Γ", "program": "dft", "known_error": "In our tests on six simple semiconductors and halides, the electrons' coupling lay within 20% of the value that follows from measurements in five (listed by Devreese, arXiv:cond-mat/0004497) and was half of it in CuCl (whose measured phonon we took from memory), and holes, edges of d or f bands and compounds of Pb, Bi or Po weren't tested."}, "notes": ["Masses are in electron masses, at the polar phonons' energy from each band edge, and α is the Fröhlich coupling. The model leaves out short-range forces, which can trap a carrier whatever its α.", "Here k is in the reciprocal vectors of the cell that is given.", "The remaining notes are on the crystal's structure and ground state.", "The gap of an oxide of Zn, Cd, In or tetravalent Sn in r²SCAN is often half the real one."], "structure": {"origin_choice": 2, "cell": {"a": 6.827, "c": 4.997}, "sites": [["Cd", "2c", 0.25, 0.25, 0.4647], ["Cd", "4d", 0, 0, 0], ["Si", "2b", 0.75, 0.25, 0.5], ["O", "2c", 0.25, 0.25, 0.8938], ["O", "8i", 0.25, 0.5607, 0.3008]], "relaxed_in": "r²SCAN", "starting_structure": "a calculated one from the Materials Project"}, "values": {"electron_frohlich_coupling": 1.8, "electron_polaron_binding_meV": 82, "electron_polaron_mass_m_e": 0.39, "hole_frohlich_coupling": null, "hole_polaron_binding_meV": null, "hole_polaron_mass_m_e": null, "mean_longitudinal_polar_phonon_meV": 44}, "ground_state": {"method": "r²SCAN", "program": "dft", "energy_above_hull_meV_per_atom": 1, "magnetic_order": "none"}, "notes_on_the_results": {"notes": ["ε∞ is 4.03 and ε₀ is 15.9, and 1/ε∞ − 1/ε₀, as a mean over directions, is 0.183. The longitudinal polar modes that screen most lie between 10 and 120 meV. One mean stands for them only roughly.", "Electrons, at Γ: the conductivity mass is 0.28, and α uses ⟨√m⟩² = 0.28. Summed over the polar modes, α is 1.80, and with a mean phonon of 44 meV the length √(ħ/2mω) is 17.5 Å. The polaron is bound by 82.0 meV, and its mass is 0.39.", "Holes, at Γ: the conductivity mass is 1.4, and α uses ⟨√m⟩² = 1.4, over 2 bands. Summed over the polar modes, α is 4.00, and with a mean phonon of 45 meV the length √(ħ/2mω) is 7.7 Å. The polaron is bound by 190 meV, and its mass is 4.2. The bands' mixing, which is left out, would make the polaron heavier. By direction and band, the masses run from about 0.69 to 2.7 or more, so one mass stands for them only roughly. None of these numbers for the holes counts as a value, since in r²SCAN another valley at a point near k = (0.46, 0.46, 0.5), or a flat stretch of the band, lies within 0.05 eV of their edge, and the model leaves that out."]}, "run_times": {"this_property": ["r²SCAN DFPT Γ-point phonons, permittivity and Born charges with their ground state (18 atoms, 72 k-points, further k-points of its own for the field's response): 83 s on 16 vCPUs (AMD EPYC).", "r²SCAN single point with band energies, 4 runs (18 atoms, 48 k-points): from 7 s (bands at 8 k-points) to 17 s (bands at 49 k-points) on 4 vCPUs (AMD EPYC), summing to 39 s.", "Together these used 25 vCPU-minutes."]}}